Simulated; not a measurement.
{"formula": "AgSeF6", "space_group": "P312", "property": "magnetic ground state among collinear orders", "method": {"name": "r²SCAN", "program": "dft", "known_error": "On oxides and halides that come out as metals without a U in our tests, it told rightly whether a magnet has a net moment or is an antiferromagnet in 25 of 44, and gave moments to 32 of 38 that have no magnetic order. Its competing phases and elements may have used any of our builds. Put on one zero, their energies agreed within 0.13 meV per atom in nine of ten, but about one magnetic run in fifty ended in another state."}, "caution": "Some of these results are doubtful; see the notes after them.", "structure": {"cell": {"a": 5.204, "c": 5.044}, "sites": [["Ag", "1a", 0, 0, 0], ["Se", "1d", "1/3", "2/3", 0.5], ["F", "6l", 0.0478, 0.3733, 0.2831]], "relaxed_in": "r²SCAN", "starting_structure": "a calculated one from the Alexandria database"}, "values": {"magnetic_order": "none", "kind_of_order_is_decided_in_this_method": true, "net_moment_μB_per_formula_unit": 0.0}, "ground_state": {"method": "r²SCAN", "program": "dft", "energy_above_hull_meV_per_atom": 86}, "notes_on_the_results": {"notes": ["No lower state came from starting with parallel or opposed spins. The first, coarse run had moments, which died in the relaxation.", "In our runs, under 1% of the halogen-rich crystals that began from a measured structure were metals without moments. So the real crystal may distort, split its valences or take moments, and have a gap, though HSE06 seldom opened one in such a metal's own structure."]}}